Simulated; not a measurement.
{"formula": "Ba2CdSe3", "space_group": "Pnma", "property": "Bader charges", "method": {"name": "r²SCAN+rVV10, with Bader's analysis of the density", "program": "our DFT code", "known_error": "In our tests on over 100 crystals, our DFT code's and VASP's mean charges of an element differed by 0.01 e in the median, and by about 0.3 e at most, in perchlorates, where our DFT code's match a calculation with all the electrons."}, "notes": ["Sites are numbered by element in the order of the structure's list, and are given only where an element's atoms differ by 0.05 e or more.", "A Bader charge is not an oxidation state: in a salt it's usually smaller, and in an alloy it also counts how the atoms share the space.", "Our own script averages the atoms' charges, and gives any maximum of the density on a bond between two like atoms of a non-metal or metalloid to those atoms.", "The remaining notes are on the crystal's structure and ground state.", "The gap in r²SCAN+rVV10 is typically 20 to 30% too narrow, by our tests."], "structure": {"cell": {"a": 9.241, "b": 4.5, "c": 17.914}, "sites": [["Ba", "4c", 0.0763, 0.25, 0.2143], ["Ba", "4c", 0.2405, 0.25, 0.9595], ["Cd", "4c", 0.1251, 0.25, 0.6332], ["Se", "4c", 0.0137, 0.25, 0.4039], ["Se", "4c", 0.1889, 0.25, 0.7772], ["Se", "4c", 0.3835, 0.25, 0.5718]], "relaxed_in": "r²SCAN+rVV10", "starting_structure": "a measured one from the Crystallography Open Database"}, "values": {"mean_charges_e": {"Ba": 1.46, "Cd": 0.7, "Se": -1.2}, "charges_of_unlike_sites_e": {"Se1": -1.11, "Se2": -1.25, "Se3": -1.24}, "mean_basin_volumes_Å3": {"Ba": 27.8, "Cd": 20.4, "Se": 36.7}}, "ground_state": {"method": "r²SCAN+rVV10", "program": "our DFT code", "energy_above_hull_meV_per_atom": 0, "magnetic_order": "none"}, "run_times": {"this_property": ["Our DFT code, r²SCAN+rVV10 single point with Bader charges (24 atoms, 56 k-points): 45 s on 16 vCPUs (AMD EPYC)."]}}